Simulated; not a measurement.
{"what": "Modifying a surface, as before an etch: added H, on bare CoSi₂(111), ending in a Si–Co–Si trilayer", "coverage": "1 H atom in the cell, which is 0.9 per nm², or 1/9 for each (1×1) cell of the unreconstructed face", "series": "The coverage changes, through 1, 4, 9, 14, 18 and 27 in the cell.", "method": "Plane-wave PAW DFT in our DFT code, with a smooth cutoff centred on 570 eV, a shifted 3×3 mesh, a dipole correction, and Gaussian smearing of 0.2 eV, extrapolated to zero. Slabs and gases were relaxed in r²SCAN+rVV10. RPBE and rev-vdW-DF2 are single points on the r²SCAN+rVV10 structures and lattice, and of those only rev-vdW-DF2 has dispersion. The cell keeps the untreated lattice, so a modified layer can be strained. Energies have no zero-point, thermal or spin–orbit terms, and none is a barrier. Each slab's energy had a search for lower electronic states, spin-polarised ones included. Each gas is the lowest of a few shapes, in each functional's own lowest spin, which needn't be the measured ground state.", "starting_surface": "Co₂₇Si₅₄, over 109.8 Å². The slab was cut from the bulk crystal, with 3 Si–Co–Si trilayers. The lowest is held at the bulk's places.", "search": "Basin hopping with short anneals, on the learned potentials PET-MAD-XS and PET-MAD-S (1.6), which have no spin, tried 5,905 structures, with the added atoms on the surface, in its bonds and beneath it. The lowest structures with other added elements were also tried here, first on a learned potential. The surface's own atoms could move, but none was added or lost. A structure didn't count if a molecule had come off (but for a hydride that hydrogen bonds hold), if two like added atoms had bonded, if one lay among the held atoms, or if it stood over 6 Å above the starting top. DFT calculated 3 of them and relaxed 1, with PET-MAD-S choosing the optimiser's steps. DFT ranked them without spin, apart from the few that had a search for lower states. The lowest in this cell needn't be the real surface's form, nor one that it can reach.", "known_errors": "This surface's values haven't been checked against measurements. On elemental metals, r²SCAN+rVV10 overbound 14 measured adatoms by a mean 12% of their bonds (0.41 eV), and RPBE erred by 5%. Against nine measured enthalpies of reactions among main-group gases, the bare electronic energies were off by a mean 2% (0.16 eV) in r²SCAN+rVV10, 8% in RPBE, 5% in rev-vdW-DF2 and 2% in HSE06. Against four of tungsten's fluorides, which also lack spin–orbit coupling, r²SCAN+rVV10 overbound by a mean 7% (0.9 eV). Removal energies haven't been checked against measurements, and aren't etch rates. They can jump by several eV between coverages, with how well the hole heals. Of about 1,600 whose remaining atoms another calculation also reached, a fifth were over 10% lower with the rest in its lowest known form. RPBE's removal energies can be far below the others'. In one test each on Si, TiN and HfO₂, relaxing the slabs in RPBE at its own volume raised them by 1, 5 and 19% (up to 0.65 eV), which closed under a fifth of that difference. A second search, twice as hard and from another seed, ended over 0.05 eV a cell above or below the first in 3 of 78 plain overlayers, and in 33 of 76 rebuilt layers. Those 33 differed by a median 3% of the mean reaction energy (0.04 eV), and four by over 10%. On the same structures and one k-point, VASP differed from our DFT code by a mean 0.7% in both 173 reaction energies (0.01 eV) and 100 removal energies (0.03 eV). ", "lowest_structure_in_r²SCAN+rVV10": "The added atoms lie on the surface, and break none of its back bonds.", "reaction_energies_eV (negative is downhill)": [{"reaction": "1/2 H₂(g) → H(surface)", "mean_from_the_starting_surface": {"r²SCAN+rVV10": -0.61, "RPBE": -0.39, "rev-vdW-DF2": -0.48}, "methods_on_its_sign": "they agree"}, {"reaction": "H(g) → H(surface)", "mean_from_the_starting_surface": {"r²SCAN+rVV10": -2.95, "RPBE": -2.68, "rev-vdW-DF2": -2.91}, "methods_on_its_sign": "they agree"}], "taking_off_an_atom": {"about": "The energy to take one atom of the surface into the gas, alone or with ligands from within 5 Å. PET-MAD-S ranked up to 12 unlike atoms that have enough within that reach, mostly with only their own and the nearest others, and DFT relaxed what the easiest of those left behind. That had no further search, so each value is an upper bound on its reaction's energy in this cell. A lone atom was taken from a modified site. Bonds and moves are net changes, since a like atom can drop into the hole. Only these products were tried.", "from_this_surface": [{"leaves_as": "Co(g)", "its_unpaired_electrons_in_r²SCAN+rVV10": 3, "energy_eV": {"r²SCAN+rVV10": 6.37, "RPBE": 5.92, "rev-vdW-DF2": 6.77}, "methods_on_the_sign": "they agree", "bonds_cut": {"Co–Si": 7, "Co–H": 1}, "atoms_tried": 1, "largest_move_of_the_rest_Å": 0.78}], "from_the_starting_surface": [{"leaves_as": "Co(g)", "its_unpaired_electrons_in_r²SCAN+rVV10": 3, "energy_eV": {"r²SCAN+rVV10": 6.18, "RPBE": 5.77, "rev-vdW-DF2": 6.63}, "methods_on_the_sign": "they agree", "bonds_cut": {"Co–Si": 7}, "atoms_tried": 1, "largest_move_of_the_rest_Å": 0.15}]}, "the_modified_layer": {"about": "All in r²SCAN+rVV10, as means over each group. For the surface's own atoms, two numbers are the values before and after the modification. Bonds are judged by distance. A back bond joins two of the starting surface's atoms, other than H and terminal groups, and counts as broken once it's 25% longer or another atom has gone into it. ICOHP (more negative for a stronger covalent bond, and not a bond energy) and the bond order ICOBI come from our DFT code's own, still provisional projection, and compare only between bonds of the same elements. Bader's charges are left out where their basins are in doubt. Löwdin's depend on the projection, and show only trends.", "added_atoms": [{"atoms": "1 H, bonded to 1 Co and 1 Si", "height_over_those_Å": 1.14, "Bader_charge_e": -0.45, "Löwdin_charge_e": -0.07, "H–Co": {"length_Å": 1.595, "ICOHP_eV": -1.66, "ICOBI": 0.24}, "H–Si": {"length_Å": 1.716, "ICOHP_eV": -3.68, "ICOBI": 0.48}}], "lowest_and_highest_added_atom_over_the_starting_top_Å": [0.88, 0.88], "mean_distance_to_the_nearest_like_added_atom_Å": {"H": 11.26}, "the_surface's_atoms": [{"atoms": "1 Co, bonded to 1 H of the added atoms", "rise_Å": 0.12, "Bader_charge_e": [-1.02, -0.83], "change_of_Löwdin_charge_e": 0.03, "back_bonds_an_atom": {"before": 7.0, "kept": 7.0}, "kept_back_bonds": {"to": "Si", "length_Å": [2.287, 2.315], "ICOHP_eV": [-2.06, -1.85], "ICOBI": [0.352, 0.314]}}, {"atoms": "1 Si, bonded to 1 H of the added atoms", "rise_Å": 0.02, "Bader_charge_e": [0.41, 0.78], "change_of_Löwdin_charge_e": 0.08, "back_bonds_an_atom": {"before": 3.0, "kept": 3.0}, "kept_back_bonds": {"to": "Co", "length_Å": [2.264, 2.25], "ICOHP_eV": [-2.43, -2.28], "ICOBI": [0.438, 0.396]}}], "broken_back_bonds_in_the_cell": 0}, "levels_eV": {"work_function_before_and_after": {"r²SCAN+rVV10": [5.33, 5.26], "RPBE": [5.05, 4.99], "rev-vdW-DF2": [5.3, 5.24]}, "its_change": {"r²SCAN+rVV10": -0.07, "RPBE": -0.06, "rev-vdW-DF2": -0.06}}, "other_structures": {"others_that_r²SCAN+rVV10_relaxed_to_within_0.01_to_0.2_eV_a_cell": 0}, "structure": {"about": "Relaxed in r²SCAN+rVV10, in Cartesian Å, and without its 36 deepest atoms.", "cell": [[11.259, 0.0, 0.0], [-5.629, 9.75, 0.0], [0.0, 0.0, 27.0]], "added": ["H -3.12 6.13 10.47"], "others": ["Si -1.84 5.39 9.61", "Si 3.76 2.16 9.60", "Si 0.01 2.17 9.59", "Si 1.88 5.41 9.59", "Si 5.59 5.40 9.59", "Si -3.76 8.71 9.59", "Si 3.75 8.67 9.58", "Si 0.01 8.66 9.58", "Si 7.52 2.16 9.58", "Co -3.75 6.50 9.05", "Co -1.87 9.74 8.94", "Co 5.64 3.25 8.94", "Co -1.87 3.26 8.94", "Co 0.00 6.49 8.94", "Co 3.76 6.50 8.93", "Co 5.63 9.75 8.93", "Co 1.89 3.24 8.92", "Co 1.88 9.75 8.91", "Si 5.65 7.57 8.15", "Si 7.52 4.34 8.14", "Si -1.87 7.57 8.14", "Si 5.63 1.08 8.14", "Si 1.88 7.57 8.14", "Si 9.39 1.09 8.14", "Si 3.76 4.33 8.13", "Si 1.88 1.08 8.13", "Si 0.03 4.32 8.12", "Si -3.75 6.50 6.68", "Si -1.87 3.25 6.64", "Si 0.00 6.50 6.64", "Si -1.87 9.74 6.64", "Si 5.64 3.25 6.64", "Si 3.76 6.50 6.64", "Si -5.62 9.75 6.64", "Si 1.88 9.75 6.62", "Si 1.88 3.25 6.62", "Co -1.88 7.57 5.86", "Co 7.51 4.34 5.86", "Co 5.64 7.58 5.85", "Co 5.63 1.08 5.84", "Co 1.88 7.58 5.84", "Co 9.39 1.08 5.84", "Co 1.88 1.08 5.84", "Co 3.76 4.33 5.84", "Co 0.00 4.33 5.84"]}, "run_times": ["r²SCAN+rVV10 relaxation of the starting surface in our DFT code, with other functionals' single points (81 atoms): 1,165 s on 16 vCPUs (AMD EPYC).", "r²SCAN+rVV10 relaxations of a gas in our DFT code, with other functionals' single points, 3 runs (1 to 2 atoms): 29 to 666 s each on 8 vCPUs (AMD EPYC).", "relaxations with the treatment undone, on the learned potential PET-MAD-S (1.6): 31 s on 32 vCPUs (AMD EPYC).", "r²SCAN+rVV10 relaxations of the surfaces that products leave behind, in our DFT code, with other functionals' single points, 2 runs (80 to 81 atoms): 651 to 2,183 s each on 32 vCPUs (Intel Xeon).", "basin hopping on the learned potentials PET-MAD-XS and PET-MAD-S (1.6), 2 runs (82 atoms): 535 to 621 s each on 16 vCPUs (AMD EPYC).", "r²SCAN+rVV10 relaxations of a coverage's candidates in our DFT code, with other functionals' single points (82 atoms): 1,049 s on 32 vCPUs (AMD EPYC).", "relaxations with a learned potential, and not DFT (82 atoms): 1 s on one shared H100."]}